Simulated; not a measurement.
{"formula": "MgSe", "space_group": "Fm-3m", "property": "point defect", "of": {"defect": "O on Se's site"}, "method": {"name": "HSE06 supercell at one k-point, with the atoms held where r²SCAN left them after a search in PBEsol, and corrected for its size", "program": "VASP 6.6.1, with our DFT code for the band gap and the permittivities, and pydefect 0.10.1 for the correction", "known_error": "This sort of defect wasn't checked systematically, but donors' levels deeper than 0.1 eV were 0.3 eV from measured ones on average, and anion vacancies' 0.5 eV."}, "notes": ["An electron that might trap itself beside it wasn't sought. Only the nearest neighbours are listed, so longer bonds may be left out.", "The remaining notes are on the crystal's structure and ground state.", "A real form can lie above another if it is made at high pressure or temperature. DFT can also misrank two forms, as r²SCAN puts rutile above anatase, and hcp Co above bcc.", "The gap in r²SCAN is typically 20 to 30% too narrow, by our tests."], "caution": "Some of these results are doubtful; see the notes after them.", "values": {"host_band_gap_eV": 2.66, "stable_charges": [0], "transition_levels": []}, "structure": {"cell": {"a": 5.473}, "sites": [["Mg", "4a", 0, 0, 0], ["Se", "4b", 0.5, 0.5, 0.5]], "relaxed_in": "r²SCAN", "starting_structure": "a measured one from the Crystallography Open Database"}, "ground_state": {"method": "r²SCAN", "program": "our DFT code", "energy_above_hull_meV_per_atom": 11, "magnetic_order": "none"}, "notes_on_the_results": {"notes": ["Charges from +2 to −2 were calculated, in a supercell of 54 atoms whose images lie 11.6 Å apart. There, at one mean-value k-point, away from Γ, VASP relaxed 15 defect structures with PBEsol, and then, with r²SCAN, the best at each charge that the defect held. A relaxation stops, often at its first step in the second functional, once it is predicted to gain under 4 meV more in the first or 8 meV in the second, and that gain is counted. One that runs out of steps may have up to 50 meV left. The size correction (after Kumagai and Oba) uses a static permittivity of 17.2.", "VASP then ran HSE06 on two of the defect's structures and on the perfect cell, with the atoms held. Those are the states that were stable in r²SCAN or might become so, and the hybrid hasn't tested any other charge. The valence-band top is the perfect cell's highest level, moved by r²SCAN's step from its k-point to the true top, and the gap of 2.7 eV is HSE06's by our DFT code.", "The defect is neutral at every Fermi level, with no level found in the gap. No positive state was found to be stable in the gap (though the crossing (+2/0) lies only 0.12 eV inside the valence band). No negative state was found to be stable in the gap.", "Counting from the valence-band top, the study from r²SCAN's energies, in the same gap, has no level in the gap.", "At a charge of 0, it has 4 Mg at 2.10 Å, where Se had 6 Mg at 2.74 Å (of which 2 Mg are now 3.47 Å away), and lies 0.6 Å off the site, and 2 Mg atoms have moved 0.7 Å towards the defect's site.", "HSE06 often makes so wide a gap too narrow, by a few tenths of an eV or, in the widest, by over 2 eV, so levels may lie further from one edge or both than is given, and one just inside the true gap may be missed.", "The remaining notes are on the crystal's structure and ground state.", "The crystal lies 11 meV per atom above another structure of this formula, one from the Materials Project in space group P6_3mc."]}, "run_times": {"this_property": ["Our DFT code, r²SCAN single point (2 atoms, 6×6×6 k-mesh): 4 s on 4 vCPUs (AMD EPYC).", "Our DFT code, HSE06 single point with band energies (2 atoms, 6×6×6 k-mesh, bands at 1 k-point): 6 s on 16 vCPUs (AMD EPYC).", "Our DFT code, r²SCAN single point with band energies (2 atoms, 432 k-points, bands at 4 k-points): 6 s on 4 vCPUs (AMD EPYC).", "Our DFT code, r²SCAN DFPT Γ-point phonons, permittivity and Born charges with their ground state (2 atoms, 6×6×6 k-mesh, further k-points of its own for the field's response): 9 s on 4 vCPUs (Intel Xeon).", "pydefect, finite-size charge corrections, 21 runs: 2 to 5 s each on 4 vCPUs, summing to 63 s.", "Its runs, timed or not, include those on the perfect crystal, and the semilocal search for the defect's structures."]}}